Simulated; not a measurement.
{"formula": "Y2TeSe2", "space_group": "Immm", "property": "point defect", "of": {"defect": "Y vacancy"}, "method": {"name": "r²SCAN+rVV10 supercell at one k-point, searched from several starting structures in PBEsol, corrected for its size, and set against HSE06's band edges", "program": "VASP 6.6.1, with our DFT code for the band edges and the permittivity, and pydefect 0.10.1 for the correction", "known_error": "This sort of defect wasn't checked systematically, but donors' levels deeper than 0.1 eV were 0.4 eV from measured ones on average, and anion vacancies' 0.6 eV, and localised holes were up to 0.8 eV too deep; formation energies were 0.5 eV off for Schottky and Frenkel pairs, nearly all in halides, and a like calculation of neutral oxygen vacancies was 0.8 eV off."}, "notes": ["Charges from +3 to −3 were calculated, in a supercell of 50 atoms whose images lie 12.0 Å apart. There, at one mean-value k-point, away from Γ, VASP relaxed 56 defect structures with PBEsol, and then, with r²SCAN+rVV10, the best at each charge that the defect held. A relaxation stops, often at its first step in the second functional, once it is predicted to gain under 4 meV more in the first or 8 meV in the second, and that gain is counted. One that runs out of steps may have up to 50 meV left. The size correction (after Kumagai and Oba) uses a static permittivity of 11.9 to 16.4 by axis.", "The remaining notes are on the crystal's structure and ground state.", "The gap in r²SCAN+rVV10 is typically 20 to 30% too narrow, by our tests.", "With spin–orbit coupling a gap in r²SCAN+rVV10 is usually too narrow, so it needn't be nearer the real one than the gap without."], "caution": "Some of these results are doubtful; see the notes after them.", "structure": {"cell": {"a": 4.225, "b": 5.631, "c": 13.301}, "sites": [["Y", "4i", 0, 0, 0.1658], ["Te", "2b", 0, 0.5, 0.5], ["Se", "4j", 0.5, 0, 0.3096]], "relaxed_in": "r²SCAN+rVV10", "starting_structure": "a calculated one, made by putting other elements into a structure from the Materials Project or the Crystallography Open Database and relaxing it with the learned potential PET-OMat"}, "values": {"host_band_gap_eV": 2.14, "stable_charges": [3, 2, 1, -2, -3], "transition_levels": [{"charges": "+3/+2", "above_valence_band_eV": 0.27, "below_conduction_band_eV": 1.87}, {"charges": "+2/+1", "above_valence_band_eV": 0.3, "below_conduction_band_eV": 1.84}, {"charges": "+1/-2", "above_valence_band_eV": 0.74, "below_conduction_band_eV": 1.4}, {"charges": "-2/-3", "above_valence_band_eV": 0.97, "below_conduction_band_eV": 1.16, "kind": "hole localised at the defect"}], "formation_energy_with_fermi_level_at_valence_band_top_eV": {"+3": 2.26, "+2": 2.53, "+1": 2.83, "0": 4.04, "-1": 4.69, "-2": 5.04, "-3": 6.01}, "formation_energy_with_fermi_level_in_mid_gap_eV": 2.81, "growth_for_these_energies": {"favours_the_defect": "most", "chemical_potentials_from_elements_at_0_K_eV": {"Y": -4.1}, "in_equilibrium_with": ["the phases into which the crystal would decompose, in its place", "solid Y₂Te₃ from the Materials Project", "solid YTe₃ from the Materials Project"]}, "opposite_growth": {"chemical_potentials_from_elements_at_0_K_eV": {"Y": -1.99}, "in_equilibrium_with": ["the phases into which the crystal would decompose, in its place", "solid Y₂Se₃ from the Materials Project", "solid Y₃Se₄ (structure by analogy)"], "adds_to_formation_energy_eV": 2.1}, "unpaired_electrons": {"+3": 0, "+2": 1, "+1": 0, "-2": 1, "-3": 0}, "capture_of_a_carrier": {"charge_before": -2, "captures": "electron", "zero_phonon_line_eV": 1.16, "relaxation_energy_eV": 0.4, "mean_phonon_energy_meV": 19, "huang_rhys_factor": 20.7, "classical_barrier_to_nonradiative_capture_eV": 0.36, "emission_peak_if_radiative_eV": 0.76, "emission_width_at_300_K_eV": 0.35}}, "ground_state": {"method": "r²SCAN+rVV10", "program": "our DFT code", "energy_above_hull_meV_per_atom": 14, "magnetic_order": "none"}, "notes_on_the_results": {"notes": ["Aligned by the mean electrostatic potential, HSE06's valence-band top lies 0.25 eV below r²SCAN+rVV10's, and its conduction-band bottom 0.15 eV above r²SCAN+rVV10's, whose gap is 1.74 eV with the supercell's settings. These values leave out spin–orbit coupling, which narrows the ground state's gap by 0.15 eV. Unless it is said below, a deep level stays put while those edges move, so its depth changes by that edge's shift.", "The level (+1/−2) takes more than one electron at once (negative U), and there the charge 0 lies 0.47 eV higher and −1 lies 0.39 eV higher. At the level (−2/−3) the hole is localised on a single Te (one with 3 Y neighbours). Its energy is taken from the orbital that it empties, in the distorted cell with that orbital filled, since r²SCAN would spread it out, and moves with the valence-band top from r²SCAN to HSE06.", "At a charge of −3, its 4 nearest Se (at first 2.84 Å away) move by up to 0.2 Å outwards, and its 2 nearest Te (at first 3.05 Å away) move by under 0.05 Å on average. At a charge of +1, one Te atom nearby moves 2.6 Å, into the empty site, and then has 3 Se at 2.72 to 2.89 Å and 1 Te at 3.17 Å. At a charge of +2, with one unpaired electron and 81% of the atoms' spin on one Te and one Se, one Te atom nearby moves 2.9 Å, into the empty site, and then has 4 Se at 2.72 to 3.08 Å and 1 Te at 3.10 Å. At a charge of +3, one Te atom nearby moves 3.3 Å, into the empty site, and then has 4 Se at 2.57 to 2.80 Å and 1 Te at 3.07 Å. At a charge of −2 the defect has the localised hole. 66% of its orbital is on one Te. The Te's 3 bonds to Y, of 2.97 to 3.01 Å, lengthen by 0.14 Å. The Te moves 0.21 Å out of the plane of those three.", "At a charge of −1 it or the atoms near it can rearrange, but the best such structure that was found misses being stable by 0.39 eV where it comes nearest: one Se atom nearby moves 1.1 Å towards the site, and then has 1 Te at 2.63 Å and 3 Y at 2.83 to 3.07 Å.", "These energies put the crystal 14 meV per atom above its competing phases of other formulas, which is within the functional's error, so it is taken as level with them, which narrows the chemical potentials' range or fixes them.", "At a charge of −2 the defect can capture an electron from the conduction-band bottom, which frees 1.16 eV. The atoms then move, by 3.7 amu^½ Å in mass-weighted distance, and give 0.40 eV to phonons, so the emission peaks at 0.76 eV. Of that relaxation, 0.17 eV is the correction for the cell's size, mostly for the ions' polarisation beyond it. The motion and its forces are only those within the cell. By the forces that set off that motion, the phonons' mean energy is 19 meV, and so the Huang–Rhys factor is 21. That makes the band 0.21 eV wide at half its height in the cold, and 0.35 eV at 300 K. The two states' parabolas cross 0.36 eV up, which is the classical barrier to capture without light. Any error in HSE06's gap passes into these energies. Stiff modes rule the phonons' mean energy, so the Huang–Rhys factor is a lower bound. In our tests in GaN, this method's emission peaks were 0.15 to 0.9 eV too low.", "At a charge of −1 or above, the vacancy's holes can bond the anions around it in many ways. So further starting structures brought those anions together, or moved one towards the empty site. The most promising new structures, if any, were also relaxed in r²SCAN+rVV10, and count where it finds them clearly lower. A still lower one isn't ruled out. That near the valence-band top, and at so high a charge, (+3/+2) may not lie in the gap at all, given the error of the correction for the cell's size.", "With the Fermi level less than 0.13 eV below the conduction-band bottom its energy is below zero, so it would form until it had pushed the Fermi level back.", "The size correction reaches 1.5 eV, so the energy at a charge of −3 is less sure. The charge +2 is stable by only 0.02 eV, which is within this method's error, so it may not be stable at all. At a charge of +1, +2 and +3 it has in effect become Te on Y's site beside a vacancy of Te. No barrier to that change was calculated, so a plain vacancy may persist, with other levels. Only the nearest neighbours are listed, so longer bonds may be left out."]}, "run_times": {"this_property": ["Our DFT code, r²SCAN single point, 2 runs (5 atoms): 6 s (64 k-points) and 6 s (240 k-points) on 4 vCPUs.", "Our DFT code, r²SCAN single point with band energies, 2 runs (5 atoms, 64 k-points): 5 s (bands at 9 k-points) and 10 s (bands at 78 k-points) on 4 vCPUs.", "Our DFT code, HSE06 single point with band energies (5 atoms, 72 k-points, bands at 5 k-points): 83 s on 16 vCPUs (Intel Xeon).", "Our DFT code, r²SCAN single point with band energies (5 atoms, 135 k-points, bands at 4 k-points): 10 s on 4 vCPUs (Intel Xeon).", "Our DFT code, r²SCAN DFPT Γ-point phonons, permittivity and Born charges with their ground state (5 atoms, 96 k-points, further k-points of its own for the field's response): 27 s on 16 vCPUs (Intel Xeon).", "pydefect, finite-size charge corrections, 69 runs: 1 to 3 s each on 4 vCPUs, summing to 2.5 min.", "Its runs, timed or not, include those on the perfect crystal, and any on an element, but not those behind its hull of competing phases."]}}